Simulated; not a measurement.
{"formula": "CaYIrAg", "space_group": "P4mm", "property": "relaxed structure and formation energy", "method": {"name": "r²SCAN", "program": "our DFT code", "known_error": "On alloys and other crystals with few anions or none in our tests, it missed measured formation enthalpies by 0.05 eV per atom and volumes by 1.5% on average. Its competing phases and elements may have used any of our builds. Put on one zero, their energies agreed within 0.13 meV per atom in nine of ten, but about one magnetic run in fifty ended in another state."}, "notes": ["A learned potential took the relaxation's first steps, and DFT finished it. No distortion of lower symmetry was looked for, except any that an order of spins or orbitals brings, so the crystal may be unstable against one.", "The values with spin–orbit coupling rest on a further run, with no atom moved and the spins started along c. All the others leave it out. In our tests on six compounds, our DFT code and VASP differed by 0.01 eV per atom on average in the coupling's effect on the formation energy.", "The hull is built from a list of measured and predicted phases of these elements, in the same method. Most of those were relaxed by a learned potential and then loosely by DFT, which in a few left the potential's cell as it was.", "In our tests the cohesive energies of 22 transition metals missed by 0.4 eV per atom on average, and a compound carries its elements' errors in proportion.", "The states at the Fermi level are averaged over about 0.1 eV.", "The formation energy is relative to fcc Ca, hcp Y (ferromagnetic in r²SCAN, unlike the real metal; the moments lower that metal by about 40 meV per Y atom), fcc Ir and fcc Ag.", "Our list of phases has no other structure of this formula, so none was compared."], "caution": "Some of these results are doubtful; see the notes after them.", "values": {"formation_energy_eV_per_atom": -0.49, "energy_above_hull_meV_per_atom": 95, "cohesive_energy_eV_per_atom": 4.54, "band_gap_eV": 0.0, "states_at_fermi_level_per_eV_per_atom": 0.55, "unenhanced_sommerfeld_coefficient_mJ_per_K2_per_mol_of_atoms": 1.29, "density_g_per_cm3": 8.04, "volume_Å3_per_atom": 22.15, "magnetic_order": "ferromagnetic", "kind_of_order_is_decided_in_this_method": false, "net_moment_μB_per_formula_unit": 0.17, "formation_energy_with_spin_orbit_eV_per_atom": -0.473, "band_gap_with_spin_orbit_eV": 0.0, "states_at_fermi_level_with_spin_orbit_per_eV_per_atom": 0.57, "dimensions_of_bonding": 3, "is_polar": true, "nearest_neighbours_Å": {"Y–Ir": 2.87, "Ca–Ir": 3.05, "Y–Ag": 3.16}, "neighbours": {"Ca": "4 Ir at 3.05 Å, 4 Ag at 3.21 Å, 1 Y at 3.34 Å and 4 Ca at 3.46 Å", "Y": "4 Ir at 2.87 Å, 4 Ag at 3.16 Å, 1 Ca at 3.34 Å and 4 Y at 3.46 Å", "Ir": "4 Y at 2.87 Å, 4 Ca at 3.05 Å, 4 Ir at 3.46 Å and 1 Ag at 3.51 Å", "Ag": "4 Y at 3.16 Å, 4 Ca at 3.21 Å, 4 Ag at 3.46 Å and 1 Ir at 3.51 Å"}, "lowest_mixture_of_other_formulas": [{"formula": "CaAg", "space_group": "Cmcm", "share_of_atoms": 0.5, "formation_energy_eV_per_atom": -0.306, "structure_is_from": "the Materials Project"}, {"formula": "Y4Ir3", "space_group": "R-3m", "share_of_atoms": 0.35, "formation_energy_eV_per_atom": -0.859, "structure_is_from": "Alexandria"}, {"formula": "YIr2", "space_group": "Fd-3m", "share_of_atoms": 0.15, "formation_energy_eV_per_atom": -0.872, "structure_is_from": "the Materials Project"}], "energy_above_that_mixture_meV_per_atom": 95}, "structure": {"cell": {"a": 3.457, "c": 7.414}, "sites": [["Ca", "1a", 0, 0, 0], ["Y", "1a", 0, 0, 0.4499], ["Ir", "1b", 0.5, 0.5, 0.247], ["Ag", "1b", 0.5, 0.5, 0.7199]], "relaxed_in": "r²SCAN", "before_relaxation": {"source": "a calculated one from the Alexandria database", "space_group": "P4mm", "cell": {"a": 3.492, "c": 7.447}, "sites": [["Ca", "1a", 0, 0, 0], ["Y", "1a", 0, 0, 0.4454], ["Ir", "1b", 0.5, 0.5, 0.2457], ["Ag", "1b", 0.5, 0.5, 0.717]]}}, "notes_on_the_results": {"notes": ["The magnetic order is undecided, since the lowest states are too close to rank with confidence. DFT often gives a metal weak moments that the real one lacks, so this one's may not be real."]}, "run_times": {"relaxation_and_ground_state": ["The learned potential PET-MAD, first guess at the structure, which DFT may not use (4 atoms): 20 s on 4 vCPUs (Intel Xeon).", "Our DFT code, r²SCAN single point, 11 runs: from 7 s (4 atoms, 100 k-points, spin-polarised) to 43 s (8 atoms, 192 k-points, spin-polarised, light settings) on 4 vCPUs, summing to 3.6 min.", "Our DFT code, r²SCAN single point (8 atoms, 1,176 k-points, spin-polarised): 36 s on 16 vCPUs (AMD EPYC).", "Our DFT code, r²SCAN relaxation (4 atoms, 432 k-points, spin-polarised, 5 steps): 29 s on 4 vCPUs (AMD EPYC).", "Our DFT code, r²SCAN relaxation (4 atoms, 2,352 k-points, spin-polarised, 5 steps): 36 s on 16 vCPUs (AMD EPYC).", "Our DFT code, r²SCAN single point with band energies (4 atoms, 2,352 k-points, bands at 228 k-points, spin-polarised): 24 s on 16 vCPUs (AMD EPYC).", "Our DFT code, r²SCAN single point with density of states (4 atoms, 1,600 k-points, spin-polarised): 58 s on 4 vCPUs (Intel Xeon).", "Our DFT code, r²SCAN+SOC single point with density of states (4 atoms, 1,600 k-points): 42 s on 16 vCPUs (AMD EPYC).", "Together these used 59 vCPU-minutes."]}}